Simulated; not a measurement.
{"formula": "NaMgF3", "space_group": "Pnma", "property": "the elastic constants, and the bulk, shear and Young's moduli", "method": {"name": "small strains, starting from the crystal as relaxed in revPBE+D3", "program": "our DFT code", "run_in": "revPBE+D3", "as_run": ["Our DFT code strained the relaxed crystal, in revPBE+D3."], "in_general": "The cell is strained slightly along each independent direction, its atoms are relaxed, and the elastic constants are read from the stresses, in the ground state's own method and magnetic order. The moduli are Hill's means for a dense polycrystal at 0 K. They say how a perfect crystal gives at first, and nothing of when it yields or breaks. Our DFT code, VASP or ABINIT gives the forces and stresses, and our own scripts fit the constants to them. Outside our DFT code they also relax the atoms, and they correct VASP's stress for its cutoff."}, "notes": ["Our DFT code strained the relaxed crystal, in revPBE+D3."], "structure": {"cell": {"a": 5.554, "b": 7.741, "c": 5.403}, "sites": [["Na", "4c", 0.0483, 0.25, 0.4883], ["Mg", "4a", 0, 0, 0], ["F", "4c", 0.4703, 0.25, 0.5934], ["F", "8d", 0.2035, 0.5486, 0.7006]], "relaxed_in": "revPBE+D3", "starting_structure": "a measured one from the Crystallography Open Database"}, "values": {"bulk_modulus_in_GPa": 68, "shear_modulus_in_GPa": 42, "Young's_modulus_in_GPa": 105}, "notes_on_the_results": {"notes": ["Elastic constants in GPa (atoms relaxed under strains of about 1%, x along a and y in the plane of a and b): C₁₁ = 130, C₁₂ = 38.8, C₁₃ = 45.7, C₂₂ = 129, C₂₃ = 33.9, C₃₃ = 114, C₄₄ = 39.0, C₅₅ = 44.4, C₆₆ = 43.5.", "A polycrystal, by Hill's mean: bulk modulus 67.6 GPa, shear modulus 42.2 GPa, Young's modulus 105 GPa, Poisson's ratio 0.24."]}, "run_times": {"this_calculation": ["Our DFT code, revPBE+D3 relaxation in a fixed cell for the elastic constants, 7 runs (20 atoms, 90 k-points): from 7 s (1 step) to 18 s (5 steps) on 16 vCPUs, summing to 91 s."]}}